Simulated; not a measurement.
{"formula": "Pb3HgO3", "space_group": "R-3", "property": "Bader charges", "method": {"name": "r²SCAN+rVV10, with Bader's analysis of the density", "program": "our DFT code", "known_error": "In our tests on over 100 crystals, our DFT code's and VASP's mean charges of an element differed by 0.01 e in the median, and by about 0.3 e at most, in perchlorates, where our DFT code's match a calculation with all the electrons."}, "notes": ["A Bader charge is not an oxidation state: in a salt it's usually smaller, and in an alloy it also counts how the atoms share the space.", "Our own script averages the atoms' charges, and gives any maximum of the density on a bond between two like atoms of a non-metal or metalloid to those atoms.", "The values leave out spin–orbit coupling.", "The remaining notes are on the crystal's structure and ground state.", "The gap in r²SCAN+rVV10 is typically 20 to 30% too narrow, by our tests.", "With spin–orbit coupling a gap in r²SCAN+rVV10 is usually too narrow, so it needn't be nearer the real one than the gap without."], "caution": "The crystal's structure or ground state is in some doubt; see the notes after the results.", "values": {"mean_charges_e": {"Pb": 1.25, "Hg": -0.07, "O": -1.22}, "mean_basin_volumes_Å3": {"Pb": 26.8, "Hg": 37.7, "O": 14.9}}, "structure": {"cell": {"a": 6.992, "c": 23.428}, "sites": [["Pb", "18f", 0.0125, 0.3557, 0.0601], ["Hg", "6c", 0, 0, 0.1661], ["O", "18f", 0.0268, 0.7358, 0.7008]], "relaxed_in": "r²SCAN+rVV10", "starting_structure": "a calculated one from the Alexandria database"}, "ground_state": {"method": "r²SCAN+rVV10", "program": "our DFT code", "energy_above_hull_meV_per_atom": 96, "magnetic_order": "none"}, "notes_on_the_results": {"notes": ["The remaining notes are on the crystal's structure and ground state.", "The crystal's strongest bonds, judged by their lengths, formed layers before its relaxation, and now form a three-dimensional network."]}, "run_times": {"this_property": ["Our DFT code, r²SCAN+rVV10 single point with Bader charges (14 atoms, 162 k-points): 8 s on 16 vCPUs (AMD EPYC)."]}}